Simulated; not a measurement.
{"formula": "Y12Co6Bi", "space_group": "Im-3", "property": "magnetocrystalline anisotropy and orbital moments", "method": {"name": "r²SCAN with spin–orbit coupling, by second variation with a local stand-in for r²SCAN's exchange–correlation kernel in the spins' response", "program": "dft", "known_error": "We haven't tested its orbital moments against measurements."}, "notes": ["Orbital moments are means over a site's atoms, within atomic spheres, in second variation, and positive where parallel to the atom's spin.", "The finest k-mesh has 125 points, with 248 empty bands and a smearing of 0.1 eV.", "The remaining notes are on the crystal's structure and ground state.", "r²SCAN puts the magnetic metals Cr, Fe and Co too low in energy beside many of their compounds, so one that has been made can seem unstable, most of all where that element is among its competing phases.", "r²SCAN can give a metal moments that are too large, or that the real one lacks, and can choose the wrong order."], "structure": {"cell": {"a": 9.759}, "sites": [["Y", "24g", 0, 0.195, 0.3049], ["Co", "12e", 0.1106, 0, 0.5], ["Bi", "2a", 0, 0, 0]], "relaxed_in": "r²SCAN", "starting_structure": "a calculated one from the Alexandria database"}, "values": {"anisotropy_constant_MJ_per_m3": null, "orbital_moments_μB": {"spins along a": {"Y": -0.003, "Co": 0.043}}}, "ground_state": {"method": "r²SCAN", "program": "dft", "energy_above_hull_meV_per_atom": 13, "magnetic_order": "ferrimagnetic"}, "notes_on_the_results": {"notes": ["Spin–orbit coupling is added to the collinear state by second variation. In r²SCAN the spin moments within atomic spheres are Y −0.12, Co 0.95 μB.", "The crystal and its order are cubic, so to second order in the coupling no direction is favoured. The fourth-order constant that is left isn't calculated. In a metal it is usually some hundredths of a MJ/m³, but can be much more where an atom has a large orbital moment."]}, "run_times": {"this_property": ["r²SCAN single point with force-theorem magnetic anisotropy (19 atoms, 5×5×5 k-mesh, spin-polarised): 75 s on 16 vCPUs (AMD EPYC)."]}}